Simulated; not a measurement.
{"formula": "YPO4", "space_group": "P2_1/c", "property": "orbital make-up of the electronic states", "method": {"name": "r²SCAN, with Löwdin's projections of the states", "program": "our DFT code", "known_error": "In our tests on 61 crystals, our DFT code and VASP agreed within 0.05 eV on a centre and 1 point on a share nine times in ten, but another choice of orbitals often changes a share by 10 to 60% of itself, and typically moves a centre by 0.1 eV, or by 0.3 for an early metal's d and 0.7 for a metal's p."}, "notes": ["Our DFT code projects the states on free atoms' orbitals, made orthogonal by Löwdin's method, and our own script averages over energy, so counts and shares are approximate.", "A shell's centre is the mean energy of the middle 80% of its filled states, over all its element's atoms, and its marks are the means around their 10% and 90% points. Its count includes its share of the bonds, so a formally empty shell has one too.", "What a shell has below the lowest energy that is counted, as in the 2s bands of N, O and F, is left out, so its count can be short.", "Energies are from the valence-band top, and states are counted down to −12 eV. A shell may have gaps between its marks, so its centre is a mean and needn't be a level. Weight in a distant band can pull a mark far out, and the centre too.", "The shares of the highest filled and the lowest empty state are means over any states that are degenerate with them. Those within 0.3 eV can differ, since a flatter band nearby can outweigh that state.", "The rest of the states lies in shells that aren't named, such as most elements' outer s, or in no orbital, as between the atoms. Most metals' empty p shells aren't projected on, so their neighbours' counts and shares take in part of that weight.", "The d shell of Y is wide enough to take in part of the neighbours' states, so its weight in the filled states can be too high.", "The remaining notes are on the crystal's structure and ground state.", "The gap in r²SCAN is typically 20 to 30% too narrow, by our tests."], "values": {"filled_shells": {"Y 4d": {"electrons_per_atom": 1.1, "centre_eV": -3.36, "lower_mark_eV": -6.2, "upper_mark_eV": -1.0}, "P 3p": {"electrons_per_atom": 1.0, "centre_eV": -5.03, "lower_mark_eV": -5.8, "upper_mark_eV": -3.2}, "O 2p": {"electrons_per_atom": 5.0, "centre_eV": -2.69, "lower_mark_eV": -5.9, "upper_mark_eV": -0.6}}, "shares_within_0.3_eV_of_the_valence_band_top_percent": {"O 2p": 97, "Y 4d": 1, "the rest": 1}, "shares_within_0.3_eV_of_the_conduction_band_bottom_percent": {"Y 4d": 85, "O 2p": 4, "P 3p": 2, "the rest": 8}, "shares_of_the_highest_filled_state_percent": {"O 2p": 98, "the rest": 1}, "shares_of_the_lowest_empty_state_percent": {"Y 4d": 85, "O 2p": 2, "P 3p": 2, "the rest": 11}}, "structure": {"cell": {"a": 6.292, "b": 6.777, "c": 7.912, "beta": 126.18}, "sites": [["Y", "4e", 0.1887, 0.1522, 0.2816], ["P", "4e", 0.311, 0.6603, 0.1981], ["O", "4e", 0.1208, 0.6616, 0.6144], ["O", "4e", 0.1807, -0.0014, 0.7475], ["O", "4e", 0.3447, 0.5993, 0.028], ["O", "4e", 0.4054, 0.2085, 0.1178]], "relaxed_in": "r²SCAN", "starting_structure": "a calculated one from the Materials Cloud three-dimensional crystals database, as copied in the data set Massive Atomic Diversity"}, "ground_state": {"method": "r²SCAN", "program": "our DFT code", "energy_above_hull_meV_per_atom": 38, "magnetic_order": "none"}, "notes_on_the_results": {"notes": ["The remaining notes are on the crystal's structure and ground state.", "The crystal lies 38 meV per atom above another structure of this formula, a measured one (COD 1530427) in space group I4_1/amd."]}, "run_times": {"this_property": ["Our DFT code, r²SCAN single point with density of states (24 atoms, 4×4×4 k-mesh, 648-point k-mesh for the density of states): 34 s on 16 vCPUs (AMD EPYC)."]}}